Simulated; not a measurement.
{"formula": "Ag2Al2Se3S", "space_group": "C2", "property": "point defect", "of": {"defect": "Ce on Ag's site"}, "method": {"name": "r²SCAN supercell at one k-point, searched from several starting structures in PBEsol, corrected for its size, and set against HSE06's band edges", "program": "VASP 6.6.1, with our DFT code for the band edges and the permittivity, and pydefect 0.10.1 for the correction", "known_error": "Levels of a 4f shell weren't checked against measurement, but in r²SCAN Eu's lay 1.1 and 2.9 eV nearer the valence band, in two crystals, than an empirical model of spectra puts them; formation energies were 0.5 eV off for Schottky and Frenkel pairs, nearly all in halides, and a like calculation of neutral oxygen vacancies was 0.8 eV off."}, "notes": ["Charges from +3 to −1 were calculated, in a supercell of 48 atoms whose images lie 10.9 Å apart. There, at one mean-value k-point, away from Γ, VASP relaxed 22 defect structures with PBEsol, and then, with r²SCAN, the best at each charge that the defect held. A relaxation stops, often at its first step in the second functional, once it is predicted to gain under 4 meV more in the first or 8 meV in the second, and that gain is counted. One that runs out of steps may have up to 50 meV left. The size correction (after Kumagai and Oba) uses a static permittivity of 8.0 to 8.5 by axis.", "Where Ce has a partly filled d or f shell, its levels are less sure, since r²SCAN misplaces such a shell. Spin–orbit coupling is left out, though it is strong in the f shell of Ce.", "The remaining notes are on the crystal's structure and ground state.", "r²SCAN puts Cu's and Ag's filled d levels too high, so such a compound's gap is typically 0.6 to 1.1 eV too narrow, and can close."], "caution": "Some of these results are doubtful; see the notes after them.", "values": {"host_band_gap_eV": 2.5, "stable_charges": [2, 1, 0], "transition_levels": [{"charges": "+2/+1", "above_valence_band_eV": 1.72, "below_conduction_band_eV": 0.78}, {"charges": "+1/0", "above_valence_band_eV": 2.25, "below_conduction_band_eV": 0.25}], "formation_energy_with_fermi_level_at_valence_band_top_eV": {"+3": 0.38, "+2": -0.18, "+1": 1.54, "0": 3.8, "-1": 6.73}, "formation_energy_with_fermi_level_in_mid_gap_eV": 2.32, "growth_for_these_energies": {"favours_the_defect": "most", "chemical_potentials_from_elements_at_0_K_eV": {"Ce": -4.63, "Ag": 0.0}, "in_equilibrium_with": ["elemental Ag", "solid AgAlS₂ from the Materials Project", "solid Al₂S₃ from the Materials Project", "solid Ce₃Al₅S₁₂ from OQMD"]}, "unpaired_electrons": {"+2": 1, "+1": 2, "0": 1}, "capture_of_a_carrier": {"charge_before": 1, "captures": "hole", "zero_phonon_line_eV": 1.72, "relaxation_energy_eV": 0.2, "mean_phonon_energy_meV": 35, "huang_rhys_factor": 5.8, "classical_barrier_to_nonradiative_capture_eV": 2.9, "emission_peak_if_radiative_eV": 1.52, "emission_width_at_300_K_eV": 0.26}}, "structure": {"cell": {"a": 12.223, "b": 5.982, "c": 5.883, "beta": 118.28}, "sites": [["Ag", "4c", 0.1158, 0, 0.8415], ["Al", "4c", 0.1233, 0.489, 0.3775], ["Se", "2a", 0, 0.7069, 0], ["Se", "4c", 0.2539, 0.7348, 0.7204], ["S", "2b", 0, 0.296, 0.5]], "relaxed_in": "r²SCAN", "starting_structure": "a calculated one from the Open Quantum Materials Database"}, "ground_state": {"method": "r²SCAN", "program": "our DFT code", "energy_above_hull_meV_per_atom": 3, "magnetic_order": "none"}, "notes_on_the_results": {"notes": ["Aligned by the mean electrostatic potential, HSE06's valence-band top lies 0.45 eV below r²SCAN's, and its conduction-band bottom 0.11 eV above r²SCAN's, whose gap is 1.94 eV with the supercell's settings. Unless it is said below, a deep level stays put while those edges move, so its depth changes by that edge's shift.", "No negative state was found to be stable in the gap (though the crossing (0/−1) lies only 0.44 eV inside the conduction band).", "At a charge of +2, with one unpaired electron and 97% of the atoms' spin on one Ce, it has 1 S at 2.75 Å and 3 Se at 2.84 to 3.00 Å, where Ag had 1 S at 2.55 Å and 3 Se at 2.65 to 2.69 Å, and lies 0.7 Å off the site. At a charge of +1, with two unpaired electrons and 91% of the atoms' spin on one Ce, it has 1 S at 2.78 Å and 5 Se at 2.85 to 3.48 Å, where Ag had 1 S at 2.55 Å and 3 Se at 2.65 to 2.69 Å, and lies 0.8 Å off the site. At a charge of 0, with one unpaired electron and 97% of the atoms' spin on one Ce, it has 4 Se at 2.81 to 3.22 Å, 1 S at 2.83 Å, 1 Al at 3.13 Å and 1 Ag at 3.31 Å, where Ag had 1 S at 2.55 Å and 3 Se at 2.65 to 2.69 Å, and lies 1.0 Å off the site, and one S atom has moved 0.8 Å away from the defect's site.", "These energies put the crystal 3 meV per atom above its competing phases of other formulas, which is within the functional's error, so it is taken as level with them, which narrows the chemical potentials' range or fixes them.", "At a charge of +1 the defect can capture a hole from the valence-band top, which frees 1.72 eV. The atoms then move, by 3.4 amu^½ Å in mass-weighted distance, and give 0.20 eV to phonons, so the emission peaks at 1.52 eV. Of that relaxation, 0.08 eV is the correction for the cell's size, mostly for the ions' polarisation beyond it. The motion and its forces are only those within the cell. By the forces that set off that motion, the phonons' mean energy is 35 meV, and so the Huang–Rhys factor is 5.8. That makes the band 0.20 eV wide at half its height in the cold, and 0.26 eV at 300 K. The two states' parabolas cross 2.9 eV up, which is the classical barrier to capture without light. Any error in HSE06's gap passes into these energies. Stiff modes rule the phonons' mean energy, so the Huang–Rhys factor is a lower bound. This isn't the light of a transition within Ce's own d or f shells, which wasn't calculated. In our tests in GaN, this method's emission peaks were 0.15 to 0.9 eV too low.", "With the Fermi level less than 0.09 eV above the valence-band top its energy is below zero, so it would form until it had pushed the Fermi level back.", "The size correction reaches 2.2 eV, so the energy at a charge of +3 is less sure. Each charge's spin was chosen at a k-point that splits degenerate levels, and in PBEsol unless another came close there, so a higher one may be the true one. Only the nearest neighbours are listed, so longer bonds may be left out. HSE06 often makes so wide a gap too narrow, by a few tenths of an eV or, in the widest, by over 2 eV, so levels may lie further from one edge or both than is given, and one just inside the true gap may be missed. The edges' error also passes into the formation energies of charged states, and of those with a shallow or localised carrier."]}, "run_times": {"this_property": ["Our DFT code, r²SCAN single point (8 atoms, 60 k-points): 11 s on 4 vCPUs (AMD EPYC).", "Our DFT code, HSE06 single point with band energies (8 atoms, 60 k-points, bands at 3 k-points): 76 s on 16 vCPUs (AMD EPYC).", "Our DFT code, r²SCAN single point with band energies (8 atoms, 5×5×5 k-mesh, bands at 4 k-points): 15 s on 4 vCPUs (AMD EPYC).", "Our DFT code, r²SCAN DFPT Γ-point phonons, permittivity and Born charges with their ground state (8 atoms, 75 k-points, further k-points of its own for the field's response): 47 s on 16 vCPUs (AMD EPYC).", "pydefect, finite-size charge corrections, 25 runs: 2 to 4 s each on 4 vCPUs, summing to 69 s.", "Its runs, timed or not, include those on the perfect crystal, and any on an element, but not those behind its hull of competing phases."]}}